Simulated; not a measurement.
{"formula": "K3Ca2USe6", "space_group": "C2/m", "property": "relaxed structure and formation energy", "method": {"name": "r²SCAN+rVV10", "program": "dft", "known_error": "On compounds of Pa to Cm in our tests, with or without rVV10, it missed over 50 measured formation enthalpies by 0.07 to 0.08 eV per atom and 147 volumes by 2.2% on average. Its competing phases and elements may have used any of our builds. Put on one zero, their energies agreed within 0.13 meV per atom in nine of ten, but about one magnetic run in fifty ended in another state."}, "notes": ["A learned potential took the relaxation's first steps, and DFT finished it. No distortion of lower symmetry was looked for, except any that an order of spins or orbitals brings, so the crystal may be unstable against one.", "The values with spin–orbit coupling rest on a further run, with no atom moved and the spins started along c. All the others leave it out. With Pa to Cm we haven't tested the coupling's effect on the formation energy against measurement, and it can differ much between functionals and between programs.", "The hull is built from a list of measured and predicted phases of these elements, in the same method. Most of those were relaxed by a learned potential and then loosely by DFT, which in a few left the potential's cell as it was.", "In our tests the cohesive energies of Th to Cm missed by up to 1 eV per atom.", "A label such as K1 counts that element's sites, in the structure's order.", "The formation energy is relative to bcc K, fcc Ca, α-U and trigonal Se.", "Our list of phases has no other structure of this formula, so none was compared.", "A partly filled 5f shell has several states in r²SCAN, and a calculation can end in one that is up to 0.1 eV per atom above the lowest, with another gap and another ranking of the magnetic orders.", "The moments on uranium are the spins alone, without the orbital moment, which opposes the spin and is usually as large or larger. The real moments on uranium, and their order, may be quite different, or they may vanish.", "Uranium has no stable isotope, so this crystal is radioactive.", "Its gap is called direct or indirect in the zone of the magnetic cell, which is twice as large as the crystal's primitive cell and folds its bands. r²SCAN puts the filled 5f levels of uranium too high and the empty ones too low, so the real gap may be much wider than r²SCAN's.", "With spin–orbit coupling a gap in r²SCAN+rVV10 is usually too narrow, so it needn't be nearer the real one than the gap without.", "r²SCAN+rVV10 can choose the wrong magnetic order, or give one to a crystal that really has none."], "caution": "Some of these results are doubtful; see the notes after them.", "values": {"formation_energy_eV_per_atom": -1.811, "energy_above_hull_meV_per_atom": 0, "cohesive_energy_eV_per_atom": 4.26, "band_gap_eV": 1.44, "gap_is_direct": true, "least_direct_gap_eV": 1.44, "density_g_per_cm3": 4.33, "volume_Å3_per_atom": 29.08, "magnetic_order": "antiferromagnetic", "kind_of_order_is_decided_in_this_method": true, "net_moment_μB_per_formula_unit": 0.0, "formation_energy_with_spin_orbit_eV_per_atom": -1.82, "band_gap_with_spin_orbit_eV": 1.22, "dimensions_of_bonding": 3, "is_polar": false, "nearest_neighbours_Å": {"U–Se": 2.78, "Ca–Se": 2.96, "K–Se": 3.24}, "neighbours": {"K1": "6 Se (4 at 3.24 and 2 at 3.39 Å) [KSe₆ octahedron, angles 76 to 104°]", "K2": "6 Se (2 at 3.24, 2 at 3.27 and 2 at 3.35 Å) [KSe₆ octahedron, angles 75 to 102°]", "Ca": "6 Se at 2.96 Å [CaSe₆ octahedron, angles 82 to 95°]", "U": "6 Se at 2.78 Å [USe₆ octahedron]", "Se1": "1 U at 2.78 Å, 2 Ca at 2.96 Å and 3 K (2 at 3.27 and 1 at 3.39 Å)", "Se2": "1 U at 2.78 Å, 2 Ca at 2.96 Å and 3 K (2 at 3.24 and 1 at 3.35 Å)"}, "lowest_mixture_of_other_formulas": [{"formula": "K3USe4", "space_group": "P2/c", "share_of_atoms": 0.667, "formation_energy_eV_per_atom": -1.505, "structure_is_from": "Alexandria"}, {"formula": "CaSe", "space_group": "Fm-3m", "share_of_atoms": 0.333, "formation_energy_eV_per_atom": -2.337, "structure_is_from": "the Materials Project"}], "energy_above_that_mixture_meV_per_atom": -29}, "structure": {"cell": {"a": 7.324, "b": 12.678, "c": 7.903, "beta": 107.99}, "sites": [["K", "2a", 0, 0, 0], ["K", "4g", 0, 0.3279, 0], ["Ca", "4h", 0, 0.1661, 0.5], ["U", "2d", 0, 0.5, 0.5], ["Se", "4i", 0.2569, 0, 0.7086], ["Se", "8j", 0.2262, 0.3429, 0.7074]], "relaxed_in": "r²SCAN+rVV10", "before_relaxation": {"source": "a calculated one from the Alexandria database", "space_group": "C2/m", "cell": {"a": 7.404, "b": 12.822, "c": 8.026, "beta": 107.95}, "sites": [["K", "2a", 0, 0, 0], ["K", "4g", 0, 0.3288, 0], ["Ca", "4h", 0, 0.1662, 0.5], ["U", "2d", 0, 0.5, 0.5], ["Se", "4i", 0.2572, 0, 0.7052], ["Se", "8j", 0.2246, 0.3437, 0.7049]]}}, "notes_on_the_results": {"notes": ["Through its 6 Se, Ca shares edges with 3 Ca and 3 U. Through its 6 Se, U shares edges with 6 Ca. That count leaves out K.", "The relaxed crystal is itself among the listed phases, one from Alexandria.", "The spins lie 7.3 Å or more apart and hardly couple, so they would be paramagnetic at all but the lowest temperatures.", "Its band edges weren't searched for again with spin–orbit coupling, so its gap with that may be too wide."]}, "run_times": {"relaxation_and_ground_state": ["The learned potential PET-OMat, first guess at the structure, which DFT may not use (12 atoms): 7 s on 4 vCPUs (Intel Xeon).", "r²SCAN+rVV10 single point, 7 runs (12 atoms): from 9 s (30 k-points, spin-polarised, light settings) to 30 s (3×3×3 k-mesh, spin-polarised) on 4 vCPUs, summing to 2.3 min.", "r²SCAN+rVV10 single point, 8 runs (spin-polarised): from 9 s (24 atoms, 15 k-points, light settings) to 44 s (24 atoms, 90 k-points) on 16 vCPUs (AMD EPYC), summing to 2.2 min.", "r²SCAN+rVV10 relaxation (12 atoms, 3×3×3 k-mesh, spin-polarised, 6 steps): 57 s on 16 vCPUs (AMD EPYC).", "r²SCAN+rVV10 single point with band energies, 3 runs (24 atoms, spin-polarised): from 19 s (12 k-points, bands at 13 k-points) to 4.3 min (90 k-points, bands at 96 k-points) on 16 vCPUs, summing to 6.2 min.", "r²SCAN+rVV10+SOC single point with band energies (24 atoms, 12 k-points, bands at 13 k-points): 42 s on 16 vCPUs (AMD EPYC).", "Together these used 2.8 vCPU-hours."]}}